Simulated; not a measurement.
{"formula": "C18H20O", "space_group": "P-1", "property": "relaxed structure and formation energy", "method": {"name": "r²SCAN+rVV10", "program": "dft", "known_error": "On molecular and organic crystals with hydrogen in our tests, none with a Hubbard U, it put 14 formation energies 0.1 eV per atom below their measured enthalpies, and made volumes 5% too small, on average. Its competing phases and elements may have used any of our builds. Put on one zero, their energies agreed within 0.13 meV per atom in nine of ten, but about one magnetic run in fifty ended in another state."}, "notes": ["The hull is built from a list of measured and predicted phases of these elements, in the same method. Most of those were relaxed by a learned potential and then loosely by DFT, which in a few left the potential's cell as it was.", "The formation energy leaves out zero-point energy, which matters with so much hydrogen.", "The cohesive energy is relative to free atoms, and not to free molecules.", "An organic compound can lie far above the hull and still keep, since its bonds change only over high barriers.", "The groups are judged by their atoms' distances, and leave out bonds to metals.", "A label such as C1 counts that element's sites, in the structure's order.", "The formation energy is relative to graphite, H₂ molecules and O₂ molecules.", "Our list of phases has no other structure of this formula, so none was compared.", "In a crystal of molecules, the gap in r²SCAN+rVV10 was typically 35 to 45% narrower than by G₀W₀ in our tests."], "caution": "Some of these results are doubtful; see the notes after them.", "values": {"formation_energy_eV_per_atom": -0.083, "energy_above_hull_meV_per_atom": 147, "cohesive_energy_eV_per_atom": 4.91, "band_gap_eV": 3.06, "gap_is_direct": false, "least_direct_gap_eV": 3.13, "density_g_per_cm3": 1.25, "volume_Å3_per_atom": 8.57, "magnetic_order": "none", "covalent_groups_of_non_metals_per_formula_unit": {"C18H20O": 1}, "dimensions_of_bonding": 0, "is_polar": false, "nearest_neighbours_Å": {"C–H": 1.08, "C–C": 1.34, "C–O": 1.37}, "neighbours": {"C1": "1 O at 1.37 Å and 2 C at 1.39 and 1.40 Å", "C2, C5, C7, C9, C10 and C12": "3 C at 1.34 to 1.50 Å", "C3, C13, C15, C16, C17 and C18": "1 H at 1.08 to 1.09 Å and 2 C at 1.39 to 1.40 Å (C–C–C 119 to 121°)", "C4": "2 H at 1.08 Å (117° apart) and 1 C at 1.34 Å", "C6, C11 and C14": "3 H at 1.09 to 1.10 Å and 1 C at 1.50 Å", "C8": "3 H (2 at 1.09 and 1 at 1.10 Å) and 1 O at 1.42 Å", "H1, H2, H3, H4, H5, H6, H7, H8, H9, H10, H11, H12, H13, H14, H15, H16, H17, H18, H19 and H20": "1 C at 1.08 to 1.10 Å", "O": "2 C at 1.37 and 1.42 Å (117° apart)"}, "lowest_mixture_of_other_formulas": [{"formula": "CH4", "space_group": "I-43m", "share_of_atoms": 0.577, "formation_energy_eV_per_atom": -0.258, "structure_is_from": "the Materials Project"}, {"formula": "C", "share_of_atoms": 0.346}, {"formula": "H2O", "space_group": "R-3", "share_of_atoms": 0.077, "formation_energy_eV_per_atom": -1.067, "structure_is_from": "the Materials Project"}], "energy_above_that_mixture_meV_per_atom": 147}, "structure": {"cell": {"a": 6.698, "b": 9.964, "c": 11.115, "alpha": 67.95, "beta": 76.35, "gamma": 85.64}, "sites": [["C", "2i", -0.0111, 0.3499, 0.3657], ["C", "2i", 0.0594, 0.432, 0.8177], ["C", "2i", 0.1125, 0.5753, 0.7355], ["C", "2i", 0.0784, 0.8989, 0.1503], ["C", "2i", 0.0967, 0.637, 0.203], ["C", "2i", 0.1673, 0.3569, 0.9286], ["C", "2i", 0.1437, 0.4175, 0.3889], ["C", "2i", 0.1801, 0.8698, 0.5938], ["C", "2i", 0.1578, 0.7894, 0.1129], ["C", "2i", 0.1982, 0.5614, 0.3058], ["C", "2i", 0.2545, 0.3368, 0.4971], ["C", "2i", 0.3071, 0.8099, 0.9856], ["C", "2i", 0.388, 0.9464, 0.8962], ["C", "2i", 0.3702, 0.6316, 0.3272], ["C", "2i", 0.3766, 0.6894, 0.9523], ["C", "2i", 0.3978, 0.1609, 0.2502], ["C", "2i", 0.5326, 0.9607, 0.7797], ["C", "2i", 0.4771, 0.2965, 0.1635], ["H", "2i", -0.0275, 0.8771, 0.2458], ["H", "2i", 0.0701, 0.349, 0.0254], ["H", "2i", 0.1246, 0.8557, 0.6988], ["H", "2i", 0.1147, 1.0115, 0.0888], ["H", "2i", 0.1703, 0.9832, 0.5318], ["H", "2i", 0.2324, 0.6278, 0.753], ["H", "2i", 0.2021, 0.2246, 0.5473], ["H", "2i", 0.3073, 0.4152, 0.9144], ["H", "2i", 0.2091, 0.2466, 0.9356], ["H", "2i", 0.2308, 0.3867, 0.5717], ["H", "2i", 0.3399, 0.8351, 0.578], ["H", "2i", 0.3393, 0.0423, 0.9185], ["H", "2i", 0.3213, 0.6571, 0.4174], ["H", "2i", 0.2821, 0.1505, 0.3397], ["H", "2i", 0.3154, 0.583, 0.0191], ["H", "2i", 0.4204, 0.3378, 0.4569], ["H", "2i", 0.4225, 0.7317, 0.2437], ["H", "2i", 0.4229, 0.3915, 0.1863], ["H", "2i", 0.5015, 0.5598, 0.3406], ["H", "2i", 0.4057, 0.933, 0.2873], ["O", "2i", 0.0537, 0.7924, 0.5546]], "relaxed_in": "r²SCAN+rVV10", "before_relaxation": {"source": "a measured one from the Crystallography Open Database", "space_group": "P-1", "cell": {"a": 7.318, "b": 10.03, "c": 10.947, "alpha": 69.77, "beta": 77.72, "gamma": 85.04}, "sites": [["C", "2i", 0.0116, 0.3551, 0.3566], ["C", "2i", 0.0302, 0.4285, 0.821], ["C", "2i", 0.08, 0.5682, 0.7449], ["C", "2i", 0.1002, 0.8893, 0.1679], ["C", "2i", 0.1128, 0.6342, 0.2057], ["C", "2i", 0.1336, 0.3477, 0.9313], ["C", "2i", 0.1533, 0.4153, 0.3866], ["C", "2i", 0.1586, 0.8552, 0.6013], ["C", "2i", 0.1686, 0.7845, 0.1236], ["C", "2i", 0.2047, 0.5555, 0.3098], ["C", "2i", 0.2494, 0.3299, 0.4989], ["C", "2i", 0.3026, 0.8085, 0.996], ["C", "2i", 0.3461, 0.9432, 0.9059], ["C", "2i", 0.362, 0.6206, 0.3383], ["C", "2i", 0.3929, 0.6969, 0.9603], ["C", "2i", 0.4349, 0.1494, 0.2407], ["C", "2i", 0.4747, 0.9637, 0.7893], ["C", "2i", 0.4784, 0.2824, 0.1559], ["H", "2i", 0.0163, 0.8699, 0.2485], ["H", "2i", 0.0467, 0.2912, 0.0068], ["H", "2i", 0.1169, 0.8516, 0.6917], ["H", "2i", 0.1359, 0.9823, 0.1185], ["H", "2i", 0.1678, 0.9525, 0.5438], ["H", "2i", 0.1755, 0.6101, 0.7625], ["H", "2i", 0.1915, 0.2388, 0.5428], ["H", "2i", 0.1924, 0.4137, 0.9562], ["H", "2i", 0.2271, 0.2868, 0.9011], ["H", "2i", 0.2388, 0.3795, 0.561], ["H", "2i", 0.279, 0.8094, 0.5921], ["H", "2i", 0.2869, 0.0218, 0.9245], ["H", "2i", 0.3244, 0.6325, 0.4235], ["H", "2i", 0.345, 0.1352, 0.318], ["H", "2i", 0.3657, 0.6045, 0.0169], ["H", "2i", 0.3791, 0.3169, 0.4642], ["H", "2i", 0.3915, 0.7114, 0.271], ["H", "2i", 0.4208, 0.3603, 0.1765], ["H", "2i", 0.4702, 0.5592, 0.3386], ["H", "2i", 0.4997, 0.9446, 0.2695], ["O", "2i", 0.0296, 0.7847, 0.5666]]}}, "measured": ["Measured at 298 K: a = 7.318 Å, b = 10.030 Å, c = 10.947 Å, α = 69.77°, β = 77.72° and γ = 85.04° (Tang et al., Organic letters, 2016; COD 1542442). The relaxed volume is 9.3% smaller. In the measured cell, the relaxed fractional coordinates put the farthest atom 0.87 Å from its measured place."], "notes_on_the_results": {"notes": ["DFT reaches this structure both by itself and after a learned potential has taken the relaxation's first steps. No distortion of lower symmetry was looked for, except any that an order of spins or orbitals brings, so the crystal may be unstable against one.", "Its volume ends 9% smaller and its cell's a ends 8% shorter than in the measured structure from which it began. The calculation leaves out thermal and zero-point expansion.", "The strongest bonds, judged by their lengths, form separate C₁₈H₂₀O groups, and the shortest contact between those is H–H at 2.16 Å. Between atoms other than H it is C–O at 3.39 Å.", "No moments survive from a start with parallel spins.", "The band gap is indirect, from the zone-boundary point k = (0.5, −0.5, 0) to the zone-boundary point k = (0, 0, 0.5). The least direct gap lies at the zone-boundary point k = (0.5, −0.5, 0). Here k is in the reciprocal axes of the conventional cell."]}, "run_times": {"relaxation_and_ground_state": ["The learned potential PET-MAD, first guess at the structure, which DFT may not use (78 atoms): 51 s on 4 vCPUs (Intel Xeon).", "r²SCAN+rVV10 single point, 2 runs (78 atoms, 18 k-points, spin-polarised): 22 to 30 s each on 16 vCPUs (Intel Xeon).", "r²SCAN+rVV10 relaxation, 5 runs (78 atoms): from 7 s (16 k-points, 2 steps) to 89 s (12 k-points, 22 steps) on 16 vCPUs, summing to 2.7 min.", "r²SCAN+rVV10 single point with band energies, 3 runs (78 atoms, 16 k-points): from 26 s (bands at 15 k-points) to 37 s (bands at 78 k-points) on 16 vCPUs (Intel Xeon), summing to 96 s.", "Together these used 87 vCPU-minutes."]}}